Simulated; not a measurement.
{"formula": "MgB2", "space_group": "P6/mmm", "property": "relaxed structure and ground state", "method": {"name": "vdW-DF-cx", "program": "VASP 6.6.1", "in_general": "The crystal is relaxed with density functional theory in VASP, a plane-wave PAW code, using vdW-DF-cx, a nonlocal van der Waals functional, with spin. DFT starts from a learned potential's guess (PET-MAD or PET-OMat) where that lies near the starting structure, and from the starting structure too where the guess goes far. A few collinear magnetic orders are tried wherever a moment survives, and the relaxation keeps the starting symmetry unless such an order lowers it. All this is at 0 K, for perfectly ordered crystals, without zero-point energy, spin–orbit coupling or a Hubbard U. VASP gives the energies, forces and stresses, and our own optimiser moves the atoms and the cell, with the stress corrected for the finite cutoff."}, "structure": {"cell": {"a": 3.081, "c": 3.51}, "sites": [["Mg", "1a", 0, 0, 0], ["B", "2d", "1/3", "2/3", 0.5]], "relaxed_in": "vdW-DF-cx", "starting_structure": "a measured one from the Crystallography Open Database", "before_relaxation": {"space_group": "P6/mmm", "cell": {"a": 3.085, "c": 3.523}, "sites": [["Mg", "1a", 0, 0, 0], ["B", "2d", "1/3", "2/3", 0.5]]}}, "values": {"volume_Å3_per_atom": 9.62, "density_g_per_cm3": 2.64, "formation_energy_eV_per_atom": -0.162, "band_gap_eV": 0.0, "magnetic_order": "none"}, "measured": ["Measured at an unlisted temperature: a = 3.085 Å and c = 3.523 Å (J. Appl. Chem. USSR, engl. trans. 44, 970, 1971; COD 1000026). The relaxed volume is 0.6% smaller."], "notes_on_the_results": {"notes": ["Relaxed MgB₂: space group P6/mmm, 3 atoms in the primitive cell, 9.62 Å³ per atom, 2.64 g/cm³", "Neighbours: Mg has 12 B at 2.50 Å and 6 Mg at 3.08 Å. B has 3 B at 1.78 Å and 6 Mg at 2.50 Å.", "Formation energy: −0.162 eV per atom, from hcp Mg (space group P6_3/mmc) and α-rhombohedral B (space group R-3m).", "Magnetism: no moments survive from a start with parallel spins.", "Band gap (vdW-DF-cx): none, so it is a metal. The density of states at the Fermi level, averaged over about 0.1 eV, is 0.23 per eV per atom."]}, "run_times": {"this_calculation": ["VASP, vdW-DF-cx single point (3 atoms, 6×6×6 k-mesh, spin-polarised, light settings): 18 s on 16 vCPUs (AMD EPYC).", "The learned potential PET-OMat, finite-difference Hessian to precondition DFT's relaxation, 2 runs (3 atoms): 7 to 8 s each on 4 vCPUs (AMD EPYC).", "VASP, vdW-DF-cx relaxation, 2 runs (3 atoms): 29 s (900 k-points, 3 steps) and 61 s (4,335 k-points, 4 steps) on 16 vCPUs (AMD EPYC).", "VASP, vdW-DF-cx single point with band energies (3 atoms, 1,859 k-points, bands at 288 k-points): 27 s on 16 vCPUs (Intel Xeon).", "Together these used 37 vCPU-minutes."]}}